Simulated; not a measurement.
{"formula": "Zn2GeSiAs4", "space_group": "I-4", "property": "electric field gradients and quadrupole couplings", "method": {"name": "r²SCAN", "program": "dft", "known_error": "In our tests on 74 crystals, 83 quadrupole couplings of various elements lay typically 10% from the measured ones, and within 25% four times in five, though small ones can be far off."}, "notes": ["The gradients are for atoms at rest. Vzz is the tensor's principal value of largest size. A coupling is the size of eQVzz/h, for the isotope's tabulated quadrupole moment Q (Stone, IAEA, INDC(NDS)-0833, 2021). A site's number counts its element's sites in the structure's order."], "caution": "Some of these results are doubtful; see the notes after them.", "structure": {"cell": {"a": 5.64, "c": 11.06}, "sites": [["Zn", "2a", 0, 0, 0], ["Zn", "2c", 0, 0.5, 0.25], ["Ge", "2b", 0, 0, 0.5], ["Si", "2d", 0, 0.5, 0.75], ["As", "8g", 0.2431, 0.256, 0.6276]], "relaxed_in": "r²SCAN", "starting_structure": "a calculated one from the Open Quantum Materials Database"}, "values": {"sites": {"Zn1": {"Vzz_1e21_V_per_m2": 0.38, "asymmetry": 0.0, "isotope": "67Zn", "quadrupole_coupling_size_MHz": 1.11, "highest_NQR_line_MHz": 0.332}, "Zn2": {"Vzz_1e21_V_per_m2": 1.42, "asymmetry": 0.0, "isotope": "67Zn", "quadrupole_coupling_size_MHz": 4.19, "highest_NQR_line_MHz": 1.26}, "Ge": {"Vzz_1e21_V_per_m2": -0.062, "asymmetry": 0.0, "isotope": "73Ge", "quadrupole_coupling_size_MHz": 0.294, "highest_NQR_line_MHz": 0.049}, "Si": {"Vzz_1e21_V_per_m2": 0.117, "asymmetry": 0.0}, "As": {"Vzz_1e21_V_per_m2": -16.1, "asymmetry": 0.82, "Vzz_axis": "at 88° to its shortest bond (to Si)", "isotope": "75As", "quadrupole_coupling_size_MHz": 121, "highest_NQR_line_MHz": 67.1}}}, "ground_state": {"method": "r²SCAN", "program": "dft", "energy_above_hull_meV_per_atom": 0, "magnetic_order": "none"}, "notes_on_the_results": {"notes": ["By Löwdin's projections, As's p orbital along the axis of Vzz holds 1.59 electrons, and the two across it 1.19 each on average. These counts move charge from anions to cations, so they compare only between sites with like neighbours, and to about 0.03 electron. They can explain a change of tens of percent in a gradient, but no smaller one.", "Where the asymmetry is near 1, Vzz's sign and axis say little.", "The remaining notes are on the crystal's structure and ground state.", "At its size, the gap in r²SCAN is typically 20 to 40% too narrow, by our tests, and can be under half the real one."]}, "run_times": {"this_property": ["r²SCAN single point with electric field gradients (8 atoms, 245 k-points): 13 s on 4 vCPUs (AMD EPYC).", "r²SCAN single point (8 atoms, 245 k-points): 19 s on 4 vCPUs (AMD EPYC).", "Together these used 2.1 vCPU-minutes."]}}